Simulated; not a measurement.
{"formula": "Ca2Ni3GaSi4", "space_group": "P-4m2", "property": "plasma frequency and Fermi velocity", "method": {"name": "r²SCAN", "program": "The DFT code and BoltzTraP2 26.3.1", "known_error": "In our tests on 28 metals, its plasma frequencies missed the measured ones by 13% in the median and were mostly too high, most of all in the magnets Fe and FeSn, at 1.7 and 2.6 times the measured."}, "notes": ["BoltzTraP2 interpolated the bands from 845 irreducible k-points. The sums over the Fermi surface are at 300 K, without spin–orbit coupling. The plasma frequency is Drude's, unscreened. All electrons are taken to have one mean free path λ, which isn't calculated. Correlations that make electrons heavier are left out."], "structure": {"cell": {"a": 3.959, "c": 9.894}, "sites": [["Ca", "2g", 0, 0.5, 0.2578], ["Ni", "1a", 0, 0, 0], ["Ni", "2g", 0, 0.5, 0.6209], ["Ga", "1b", 0.5, 0.5, 0], ["Si", "1c", 0.5, 0.5, 0.5], ["Si", "1d", 0, 0, 0.5], ["Si", "2g", 0, 0.5, 0.8533]], "relaxed_in": "r²SCAN", "starting_structure": "a calculated one from the Alexandria database"}, "values": {"plasma_frequency_eV": 5.01, "rms_fermi_velocity_1e5_m_per_s": 6.35, "resistivity_times_mean_free_path_1e-16_ohm_m2": 12.7, "lowest_plasma_frequency_eV": 3.76, "highest_plasma_frequency_eV": 5.53, "resistivity_times_mean_free_path_along_best_axis_1e-16_ohm_m2": 10.6, "resistivity_times_mean_free_path_along_worst_axis_1e-16_ohm_m2": 21.5}, "ground_state": {"method": "r²SCAN", "program": "dft", "energy_above_hull_meV_per_atom": 21, "magnetic_order": "none"}, "notes_on_the_results": {"notes": ["The plasma frequency is 5.53 eV in the ab plane and 3.76 along c, with a root mean square of 5.01. On their own k-mesh, these sums have 0.37 states per eV and atom at the Fermi level.", "The resistivity times λ is 10.6 × 10⁻¹⁶ Ω m² in the ab plane and 21.5 along c, with a harmonic mean of 12.7."]}, "run_times": {"this_property": ["r²SCAN single point with band energies (10 atoms, 294 k-points, bands at 60 k-points): 20 s on 4 vCPUs (AMD EPYC).", "r²SCAN single point with band energies, 6 runs (10 atoms, 294 k-points): from 11 s (bands at 140 k-points) to 22 s (bands at 320 k-points) on 16 vCPUs (AMD EPYC), summing to 1.8 min.", "BoltzTraP2, band interpolation and Boltzmann transport, 4 runs (10 atoms, 6 bands): from 4 s (60 irreducible k-points) to 10 s (845 irreducible k-points) on 4 vCPUs, summing to 23 s.", "Together these used 31 vCPU-minutes."]}}